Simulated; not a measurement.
{"formula": "Sc4ZnGaAl2", "space_group": "R-3m", "property": "orbital make-up of the electronic states", "method": {"name": "r²SCAN, with Löwdin's projections of the states", "program": "our DFT code", "known_error": "In our tests on 61 crystals, our DFT code and VASP agreed within 0.05 eV on a centre and 1 point on a share nine times in ten, but another choice of orbitals often changes a share by 10 to 60% of itself, and typically moves a centre by 0.1 eV, or by 0.3 for an early metal's d and 0.7 for a metal's p."}, "notes": ["Our DFT code projects the states on free atoms' orbitals, made orthogonal by Löwdin's method, and our own script averages over energy, so counts and shares are approximate.", "A shell's centre is the mean energy of the middle 80% of its filled states, over all its element's atoms, and its marks are the means around their 10% and 90% points. Its count includes its share of the bonds, so a formally empty shell has one too.", "In our tests against measurement (in arXiv:1505.05245 and arXiv:2007.11150), r²SCAN put the d states of Zn and Cd 1.6 to 3.2 eV too high.", "Energies are from the Fermi level, and states are counted down to −17 eV. A shell may have gaps between its marks, so its centre is a mean and needn't be a level. Weight in a distant band can pull a mark far out, and the centre too.", "Densities of states are of both spins, and are converged to about 5%, except beside narrow peaks and in dips. Those at the Fermi level are averaged over about 0.1 eV, so beside a steep edge they take in its tail.", "The rest of the states lies in shells that aren't named, such as most elements' outer s, or in no orbital, as between the atoms. Most metals' empty p shells aren't projected on, so their neighbours' counts and shares take in part of that weight.", "The d shell of Sc is wide enough to take in part of the neighbours' states, so its weight in the filled states and at the Fermi level can be too high."], "values": {"filled_shells": {"Sc 3d": {"electrons_per_atom": 2.0, "centre_eV": -1.75, "lower_mark_eV": -5.0, "upper_mark_eV": -0.3}, "Zn 3d": {"electrons_per_atom": 9.9, "centre_eV": -7.34, "lower_mark_eV": -7.4, "upper_mark_eV": -7.3}, "Ga 4s": {"electrons_per_atom": 1.2, "centre_eV": -6.74, "lower_mark_eV": -8.2, "upper_mark_eV": -3.7}, "Ga 4p": {"electrons_per_atom": 2.5, "centre_eV": -2.69, "lower_mark_eV": -5.7, "upper_mark_eV": -0.8}, "Al 3p": {"electrons_per_atom": 2.6, "centre_eV": -2.38, "lower_mark_eV": -5.7, "upper_mark_eV": -0.8}}, "states_at_the_fermi_level_per_eV_per_atom": 0.42, "mean_states_per_eV_per_atom_in_ranges_from_the_fermi_level": {"−1.5 to 0 eV": 0.55, "−0.3 to 0 eV": 0.52, "0 to 0.3 eV": 0.42, "0 to 1.5 eV": 0.93}, "shares_at_the_fermi_level_percent": {"Sc 3d": 77, "Al 3p": 7, "Ga 4p": 5, "Ga 4s": 1, "the rest": 10}, "states_at_the_fermi_level_per_eV_per_atom_of_its_element": {"Sc 3d": 0.66, "Zn 3d": 0.012, "Ga 4s": 0.019, "Ga 4p": 0.16, "Al 3p": 0.12}}, "structure": {"cell": {"a": 4.745, "c": 23.261}, "sites": [["Sc", "6c", 0, 0, 0.1249], ["Sc", "6c", 0, 0, 0.375], ["Zn", "3a", 0, 0, 0], ["Ga", "3b", 0, 0, 0.5], ["Al", "6c", 0, 0, 0.2518]], "relaxed_in": "r²SCAN", "starting_structure": "a calculated one from the Alexandria database"}, "ground_state": {"method": "r²SCAN", "program": "our DFT code", "energy_above_hull_meV_per_atom": 26, "magnetic_order": "none"}, "notes_on_the_results": {"notes": ["Within 1.5 eV of the Fermi level the density of states, per eV and atom and averaged over about 0.1 eV, is highest (1.51) at +1.45 eV. Within 1.5 eV of the Fermi level it is lowest (0.39) at +0.30 eV."]}, "run_times": {"this_property": ["Our DFT code, r²SCAN single point with density of states (8 atoms, 9×9×9 k-mesh, 16×16×16 k-mesh for the density of states): 22 s on 16 vCPUs (AMD EPYC)."]}}